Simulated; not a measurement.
{"formula": "Cs2KAg2Br7", "space_group": "I4/mmm", "property": "band gap", "method": {"name": "HSE06, without phonons or spin–orbit coupling", "program": "dft", "known_error": "In our tests HSE06 closed several narrow gaps, of up to 0.3 eV, and an optical one of 0.75 eV. A zero can also be false where the real crystal has a lower symmetry."}, "notes": ["The calculation keeps the crystal's symmetry, so it could miss a gap that needs orbitals or charges to order, or atoms to pair."], "caution": "The crystal's structure or ground state is in some doubt; see the notes after the results.", "structure": {"cell": {"a": 5.36, "c": 27.704}, "sites": [["Cs", "4e", 0, 0, 0.1787], ["K", "2a", 0, 0, 0], ["Ag", "4e", 0, 0, 0.4047], ["Br", "2b", 0, 0, 0.5], ["Br", "4e", 0, 0, 0.3079], ["Br", "8g", 0, 0.5, 0.0877]], "relaxed_in": "r²SCAN+rVV10", "starting_structure": "a calculated one from the Alexandria database"}, "values": {"band_gap_eV": 0.0}, "ground_state": {"method": "r²SCAN+rVV10", "program": "dft", "energy_above_hull_meV_per_atom": 31, "band_gap_eV": 0.0, "magnetic_order": "none"}, "notes_on_the_results": {"notes": ["The remaining notes are on the crystal's structure and ground state.", "By the formula's charges, there are holes on its Ag or its anions, which r²SCAN+rVV10 may spread too far. So the real crystal may have moments or a gap, as most other salts with such holes do in our calculations."]}, "run_times": {"this_property": ["HSE06 single point with band energies (12 atoms, 49 k-points, bands at 4 k-points): 60 s on 16 vCPUs (Intel Xeon).", "HSE06 single point (12 atoms, 49 k-points): 24 s on 16 vCPUs (Intel Xeon).", "Together these used 22 vCPU-minutes."]}}